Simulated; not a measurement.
{"step": "RuCp2* → Ru(cyclo[CCHCHCHCH])(Cp)* + H*", "covered_by": "H*, 20 in the cell, or 11.8 a nm²", "abbreviations": {"Cp": "cyclopentadienyl, C5H5"}, "face": "Ru(10-15)", "about": "Part of a network of reactions for the thermal atomic layer deposition of Ru on itself. The slab was cut from the crystal at rev-vdW-DF2's lattice (a = 2.711, c = 4.276 Å), and is 7.2 Å thick, with its lowest 50% of atoms held. It has narrow (0001) terraces, between steps of both close-packed sorts. In rev-vdW-DF2's tests of this slab with Cl, CO and an adatom, a finer k-mesh than the energies' moved an energy of adsorption by up to 0.01 eV (0.6%), a wider cell (where the site was the same) by 0.01 eV (0.6%), and more held layers by 0.13 eV (7.0%), where the percentages are of those energies' mean size.", "method": "Plane-wave PAW DFT in our DFT code. rev-vdW-DF2 made the structures and vibrations, from starts that learned potentials proposed, and r²SCAN+rVV10, optB88-vdW and RPBE are single points on those structures. optB88-vdW is close kin to rev-vdW-DF2, so their agreement shows little. RPBE has no dispersion, so it binds large fragments too weakly, to the slab and to each other. A star marks what is adsorbed. Energies are electronic, with no zero-point energy unless they say so. PET-MAD ran with D3 dispersion. The slab is Ru100, with its lowest 50 atoms held, in a cell of 1.69 nm² by 25 Å, with a dipole correction. Its k-mesh is 2×2 shifted for structures and 2×2 shifted for energies, which are extrapolated from a Gaussian smearing of 0.2 eV. Each energy had a search for lower electronic states. rev-vdW-DF2's also tested for a magnet, and the other methods have spin only where it found one. In a bond or a structure the slab's atoms are marked (s) and the layer's (l), and z is from the slab's highest atom under the layer alone. Atoms count as bonded within 1.22 times the sum of their covalent radii plus 0.1 Å, and hollows of different stacking aren't told apart. Wavenumbers are with the slab held still, so by the reduced mass the stretch of a bond to one of its atoms is too low, by up to about half where that atom is much the lighter. The layer is held still too, so the stretch of a heavy atom's bond to one of its light atoms can be several times too low. The layer's copies are spectators, and whatever the equation names is added to them. Every structure has that same count, which stay whole on the slab but are arranged anew, and its energy is taken against the layer alone, as its own search arranged it, which needn't be the lowest way. What is added can squeeze the spectators into the rest of a small cell, which can cost more than on a wide face at this coverage. Only a metal atom that is added, bare or in a complex, may bond to spectators, and not if one of its ligands is their like. Any other bond to one counts as another species, and so as another step. Whether such a layer would form, or last at a process's temperature, isn't tested here. Each reactant and product is at its lowest found, in a cell of its own with the whole layer. But RuCp2* was sought by landing the free molecule, so a lower form may lie behind a barrier. A path may pass through such a form, and the values still count from the given one.", "the_layer_alone_in_rev-vdW-DF2": {"copies_by_their_bonds": {"H to 3 Ru": 10, "H to 2 Ru": 10}}, "search": "The learned potential PET-MAD began 18 scans and 40 guesses with the bonds half made, tried tops in 64 further arrangements of the spectators, and refined the lowest. A further search put DFT's top on the clean face among the spectators. DFT tried only the lowest few paths, and a lower one may exist. Moves between sites, of the spectators too, are taken to be faster than the step.", "known_errors": ["Against 15 barriers of small molecules on Ru, Rh, Ir and NiAl, derived from measurements (three are those of functionals that match molecular beams, one of them RPBE), the mean absolute error was 0.41 eV (46% of the mean size) in rev-vdW-DF2, 0.50 (55%) in r²SCAN+rVV10, 0.35 (39%) in optB88-vdW and 0.16 (18%) in RPBE. On average rev-vdW-DF2 put the 7 from the gas 0.56 eV (77%) too low, the 5 splittings on the surface 0.29 eV (31%) too low and the 3 recombinations 0.28 eV (22%) too high. In rev-vdW-DF2, 29 differences between them of over 0.2 eV (0.87 on average) were 58% off, and 86% had the right sign. So rev-vdW-DF2 missed our pass mark (0.2 eV and 25%, with differences under 50% off and 85% right in sign). RPBE met it. Trends between faces are barely tested. No measured case had a halogen, a precursor or a large ligand, or was on Mo or a silicide.", "In all 26 whole reactions that were checked against tabulated enthalpies (of metal halides, carbonyls and RuO₄), all four methods put the way from the gaseous precursor to the film too far uphill, by a mean 1.6 to 1.9 eV a molecule (47% to 57% of the mean size). Their spread doesn't show this error, and how it's shared among the steps is unknown.", "That check is of clean faces. Among spectators only two values were checked, water's binding among O on Ru and CO's barrier to burning among O on Rh (with 0.44 of a layer, against the measured 0.5), and the mean absolute error was 0.18 eV (20% of the mean size) in rev-vdW-DF2, 0.33 (37%) in r²SCAN+rVV10, 0.18 (21%) in optB88-vdW and 0.27 (30%) in RPBE. These are too few for a pass.", "A lower arrangement may exist. A fragment that is no step's reactant has seldom had such a start.", "Of 161 random states and tops on covered faces, a search twice as long from another seed found one lower by over 0.1 eV for 29 (18%), by 1.12 eV at most, and only a higher one for 25. It found one for 1 of the 2 that had none.", "In 14 random cases with no spin in the narrower cells, VASP's r²SCAN+rVV10 gave the saddles' heights over their two ends within 0.008 eV of this program's on average (1.0% of their mean size), and 0.04 eV at worst."], "outcome": "The top is a saddle that was converged on DFT's forces, with a negative curvature along its mode. DFT relaxations from its two sides gave the structures before and after it. Those could stop at 0.05 eV/Å, so either may be a shelf and no true minimum.", "top_above_the_reactants_eV": {"covered": {"rev-vdW-DF2": 0.47, "r²SCAN+rVV10": 0.49, "optB88-vdW": 0.52, "RPBE": 0.52, "range": "0.05 eV, 10% of their mean size (0.05 eV without RPBE)"}}, "top_above_the_free_molecule_eV": {"covered": {"rev-vdW-DF2": -1.79, "r²SCAN+rVV10": -2.09, "optB88-vdW": -1.46, "RPBE": 1.15, "range": "3.24 eV, 200% of their mean size (0.63 eV without RPBE)", "signs": "differ, but only by RPBE's"}, "clean": {"rev-vdW-DF2": -3.35, "r²SCAN+rVV10": -3.7, "optB88-vdW": -3.15, "RPBE": -0.73}}, "rise_of_the_top_from_the_clean_face_eV": {"rev-vdW-DF2": 1.56, "r²SCAN+rVV10": 1.6, "optB88-vdW": 1.7, "RPBE": 1.88, "range": "0.32 eV, 19% of their mean size (0.14 eV without RPBE)", "signs": "agree"}, "entrance": "PET-MAD pressed the molecule through the layer onto the slab and lifted it off in several ways, and DFT relaxed only the highest point of the lowest one or two, with the height of its centre held and springs that keep its bonds from stretching far, which can raise it. A point whose layer then moved by over 0.8 Å is passed over, so the easiest way in may be lower. It lay 3.0 Å from the slab, and at -0.51 eV against the free molecule in rev-vdW-DF2. So no clear barrier over the gas was seen, but the potential may hide one further in.", "rates": {"about": "By transition-state theory, at kT/h over the highest in free energy of the top and the two sides, with no tunnelling, diffusion or count of equivalent paths. Where two fragments meet, a constant is per site, and is to be multiplied by both coverages. The adsorbate's atoms vibrate harmonically on a rigid slab, with imaginary modes and those under 50 cm⁻¹ raised to that, which understates the entropy of what is loosely bound. They leave out the layer's own vibrations and the entropy of its arrangements. The products apart have no energy here, so no rise to them is counted.", "°C": [200, 300, 400], "forward": {"rev-vdW-DF2_zero_point_change_to_the_top_eV": -0.12, "rev-vdW-DF2_prefactor_over_the_top_at_300_°C_per_s": "7.1e+12", "log10_rate_constant_per_s": {"rev-vdW-DF2": [9.0, 9.8, 10.3], "r²SCAN+rVV10": [8.8, 9.6, 10.1], "optB88-vdW": [8.6, 9.4, 10.0], "RPBE": [8.6, 9.4, 10.0], "range": [0.4, 0.4, 0.3], "range_without_RPBE": [0.4, 0.4, 0.3]}}, "from_the_gas": {"about": "Of an ideal gas that is trapped at every collision, and then either leaves or takes this step, on 15 sites a nm². It assumes a free way to where the path begins, which may be a ready hole in the layer, so the real chance may be orders of magnitude lower.", "collisions_per_site_and_s_at_10_Pa": [5300.0, 4800.0, 4500.0], "log10_chance_per_collision_if_the_way_in_is_free": {"rev-vdW-DF2": [0.0, 0.0, 0.0], "r²SCAN+rVV10": [0.0, 0.0, 0.0], "optB88-vdW": [0.0, 0.0, 0.0], "RPBE": [-15.5, -13.6, -12.2], "range": [15.5, 13.6, 12.2], "range_without_RPBE": [0.0, 0.0, 0.0]}}}, "in_rev-vdW-DF2": {"apart": {"RuCp2*": "Ru to 5 Ru; C to 1 Ru (×6); C to 2 Ru", "H*": "H to 2 Ru"}, "along_the_path": {"before": {"eV_against_the_top_on_the_structures_mesh": -0.47, "parting_C18–H19_Å": 1.13, "bonded": "Ru to 5 Ru; C to 1 Ru (×6); C to 2 Ru"}, "top": {"eV_against_the_top_on_the_structures_mesh": 0.0, "parting_C18–H19_Å": 1.64, "bonded": "Ru to 5 Ru; C to 1 Ru (×6); C to 2 Ru; H to 1 Ru"}, "after": {"eV_against_the_top_on_the_structures_mesh": -0.23, "parting_C18–H19_Å": 2.85, "bonded": "Ru to 5 Ru; C to 1 Ru (×6); C to 2 Ru; H to 2 Ru"}}, "at_the_top": {"bonds_to_the_slab_Å": {"Ru1–Ru(s)": [2.56, 2.63, 2.65, 2.7, 2.77], "C2–Ru(s)": [2.23], "C4–Ru(s)": [2.19], "C6–Ru(s)": [2.22], "C8–Ru(s)": [2.36], "C10–Ru(s)": [2.13], "C16–Ru(s)": [2.22], "C18–Ru(s)": [2.08, 2.15], "H19–Ru(s)": [1.65]}, "own_bonds_Å": {"Ru1–C2": 2.42, "Ru1–H3": 1.93, "C2–H3": 1.15, "C2–C4": 1.5, "C4–C6": 1.43, "C6–C8": 1.44, "C2–C10": 1.49, "C8–C10": 1.43, "Ru1–C12": 2.19, "Ru1–C14": 2.51, "C12–C14": 1.42, "C14–C16": 1.45, "C16–C18": 1.45, "Ru1–C20": 2.29, "C12–C20": 1.43, "C18–C20": 1.48}, "bader_charge_e": -0.46, "bader_charges_e": {"Ru1": 0.28, "C2": -0.19, "C4": -0.11, "C6": -0.09, "C8": -0.1, "C10": -0.12, "C12": -0.12, "C14": -0.09, "C16": -0.11, "C18": -0.22, "C20": -0.09}, "work_function_eV": {"the_layer_alone": 5.53, "with_it": 4.45}, "wavenumbers_cm-1": "664i 89 105 112 143 157 173 181 203 239 251 273 323 339 376 386 482 565 576 591 608 742 746 749 764 771 779 788 799 800 827 840 862 877 905 972 990 996 1009 1034 1046 1068 1071 1137 1220 1229 1246 1288 1318 1336 1354 1369 1382 1856 2377 3101 3103 3106 3114 3114 3126 3133 3148", "to_the_nearest_spectators_Å": ["H21–H(l) 1.90", "H19–H(l) 2.11", "C18–H(l) 2.45"], "structure_Å": "Ru1 0.00 0.00 0.88; C2 -2.34 0.24 1.49; H3 -1.41 0.68 2.01; C4 -3.55 1.08 1.73; H5 -3.48 2.13 2.00; C6 -4.65 0.22 2.04; H7 -5.58 0.53 2.51; C8 -4.18 -1.14 2.01; H9 -4.77 -1.99 2.37; C10 -2.76 -1.15 1.82; H11 -2.10 -1.91 2.23; C12 0.53 -0.75 2.87; H13 -0.34 -0.81 3.52; C14 1.50 0.29 2.87; H15 1.43 1.22 3.43; C16 2.70 -0.19 2.20; H17 3.70 0.19 2.41; C18 2.39 -1.46 1.57; H19 3.41 -2.73 1.80; C20 0.99 -1.76 1.96; H21 0.54 -2.74 1.84; Ru(s) 0.50 0.45 -1.66; Ru(s) -0.83 -1.83 -0.91; Ru(s) -2.05 0.52 -0.71; Ru(s) 2.41 0.00 0.00; Ru(s) 1.15 2.35 -0.02; Ru(s) -4.66 0.74 -0.13; Ru(s) -3.39 -1.70 -0.14; Ru(s) 3.66 -2.39 0.21; H(l) -0.48 -3.17 0.30; H(l) 5.19 -3.19 0.75; H(l) 4.68 -1.10 0.78"}}, "notes": ["RuCp2* is bound differently on the clean face (Ru to 5 Ru; C to 1 Ru (×6)), so the two faces' values are of unlike states.", "Where a top lies below the reactants or the products, the barrier is only the rise to the higher of those.", "In RPBE the reactant lies above the free molecule at this structure, so barriers and rates from that state mean little there."], "doubts": ["Some of these results are doubtful; see the notes after them."], "notes_on_the_results": {"doubts": ["RuCp2* has a ring that lies on the surface, and holds its Ru by only one carbon, so it's well on the way to splitting.", "In rev-vdW-DF2 1 of 2 starts of RuCp2* on the clean face didn't stay as they were. The lowest of those became Ru(Cp)* + (Cp)*, 1.53 eV below the given state, which may be short-lived."]}, "run_times": ["a search for a fragment's layers with the learned potential PET-MAD (140 atoms): 1,670 s on 16 vCPUs (AMD EPYC).", "anneals by molecular dynamics, and relaxations with a learned potential, and not DFT (120 atoms): 63 s on one shared H100.", "relaxations with a learned potential, and not DFT (120 atoms): 1 s on one shared H100.", "rev-vdW-DF2 relaxation of a slab in our DFT code, 4 runs (120 atoms): 158 to 213 s each on 16 vCPUs (AMD EPYC).", "rev-vdW-DF2 single point on a slab in our DFT code, with a search for lower electronic states, 4 runs (120 to 141 atoms): 68 to 859 s each on 16 vCPUs (AMD EPYC, Intel Xeon).", "a search for a fragment's poses with the learned potential PET-MAD (121 atoms): 1,152 s on 16 vCPUs (AMD EPYC).", "a search for a step's saddles with the learned potential PET-MAD, 3 runs (121 to 141 atoms): 624 to 1,228 s each on 16 vCPUs (AMD EPYC, Intel Xeon).", "a search for a fragment's poses among spectators with the learned potential PET-MAD (141 atoms): 1,120 s on 16 vCPUs (AMD EPYC).", "rev-vdW-DF2 search for a saddle and its ends in our DFT code, with the learned potential PET-MAD choosing the steps, 3 runs (141 atoms): 1,020 to 4,099 s each on 16 vCPUs (AMD EPYC, Intel Xeon).", "r²SCAN+rVV10 single point on a slab in our DFT code, with a search for lower electronic states, 2 runs (120 to 141 atoms): 395 to 491 s each on 16 vCPUs (AMD EPYC, Intel Xeon).", "optB88-vdW single point on a slab in our DFT code, with a search for lower electronic states, 2 runs (120 to 141 atoms): 85 to 158 s each on 16 vCPUs (AMD EPYC, Intel Xeon).", "RPBE single point on a slab in our DFT code, with a search for lower electronic states, 2 runs (120 to 141 atoms): 63 to 70 s each on 16 vCPUs (AMD EPYC).", "rev-vdW-DF2 force constants of an adsorbate by finite differences in our DFT code, 4 runs (141 atoms): 1,091 to 1,907 s each on 16 vCPUs (AMD EPYC, Intel Xeon)."]}